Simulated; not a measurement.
{"formula": "ZnGe(SO4)3", "space_group": "R3c", "property": "large polarons", "method": {"name": "r²SCAN, by Fröhlich's model and Feynman's solution of it, from the band masses, the Born charges and the vibrations at Γ", "program": "dft", "known_error": "In our tests on six simple semiconductors and halides, the electrons' coupling lay within 20% of the value that follows from measurements in five (listed by Devreese, arXiv:cond-mat/0004497) and was half of it in CuCl (whose measured phonon we took from memory), and holes, edges of d or f bands and compounds of Pb, Bi or Po weren't tested."}, "notes": ["Masses are in electron masses, at the polar phonons' energy from each band edge, and α is the Fröhlich coupling. The model leaves out short-range forces, which can trap a carrier whatever its α.", "Here k is in the reciprocal vectors of the cell that is given.", "The remaining notes are on the crystal's structure and ground state.", "The gap in r²SCAN is typically 20 to 30% too narrow, by our tests."], "caution": "The crystal's structure or ground state is in some doubt; see the notes after the results.", "structure": {"cell": {"a": 7.963, "c": 23.209}, "sites": [["Zn", "6a", 0, 0, 0.0047], ["Ge", "6a", 0, 0, 0.1988], ["S", "18b", 0.0545, 0.3668, 0.2712], ["O", "18b", 0.0791, 0.2276, 0.5623], ["O", "18b", 0.0938, 0.2137, 0.2485], ["O", "18b", 0.0953, 0.478, 0.6231], ["O", "18b", 0.1925, 0.4379, 0.3225]], "relaxed_in": "r²SCAN", "starting_structure": "a calculated one from the Materials Project"}, "values": {"electron_frohlich_coupling": 2.41, "electron_polaron_binding_meV": 164, "electron_polaron_mass_m_e": 0.77, "hole_frohlich_coupling": null, "hole_polaron_binding_meV": null, "hole_polaron_mass_m_e": null, "mean_longitudinal_polar_phonon_meV": 66}, "ground_state": {"method": "r²SCAN", "program": "dft", "energy_above_hull_meV_per_atom": 3, "magnetic_order": "none"}, "notes_on_the_results": {"notes": ["ε∞ is 2.67 and ε₀ is 6.94, and 1/ε∞ − 1/ε₀, as a mean over directions, is 0.230. The longitudinal polar modes that screen most lie between 31 and 163 meV. One mean stands for them only roughly.", "Electrons, at Γ: the conductivity mass is 0.47, and α uses ⟨√m⟩² = 0.47. Summed over the polar modes, α is 2.41, and with a mean phonon of 66 meV the length √(ħ/2mω) is 11.0 Å. The polaron is bound by 164 meV, and its mass is 0.77.", "Holes, at a point near k = (0, 0, 0.83): the conductivity mass is 22, and α uses ⟨√m⟩² = 13, over 2 bands. Summed over the polar modes, α is 12.81, and with a mean phonon of 66 meV the length √(ħ/2mω) is 2.1 Å. The polaron is bound by 1340 meV, and its mass is 9000. The bands' mixing, which is left out, would make the polaron heavier. By direction and band, the masses run from about 5.9 to 28 or more, so one mass stands for them only roughly. The polaron's binding and mass are unsure, since so strongly coupled a carrier may well trap itself and hop, which a large polaron's model doesn't describe. Many carriers would lie further from the edge than the band was followed, so the conductivity mass and the polaron's mass are rough. None of these numbers for the holes counts as a value, since in some directions their band turns back short of the energy at which its mass is fitted, so that the fitted masses jump from one direction to the next.", "Each band within 0.12 eV of an edge is calculated out to 0.4 Å⁻¹ from it, and interpolated smoothly between the calculated directions. The conductivity mass is from the carriers' mean squared speed in those bands, by Boltzmann's weights. Their kT is set to two fifths of the phonons' energy, so that a parabolic band's current would be carried at that energy.", "For the coupling and the range of masses, a band is taken as a parabola in each direction, which understates α and the polaron's mass where it flattens further out. Where it doesn't reach the phonons' energy, the parabola is fitted where it comes nearest to that, and is rough. In the coupling, a split-off band counts by its Boltzmann factor at 300 K, or is left out if it's over 0.04 eV away and flat in some direction. A polaron's mass is the conductivity mass times the factor that Feynman's whole solution gives for the ellipsoid that best fits its band.", "The remaining notes are on the crystal's structure and ground state.", "The crystal's relaxation moved far from the starting structure."]}, "run_times": {"this_property": ["r²SCAN DFPT Γ-point phonons, permittivity and Born charges with their ground state (34 atoms, 25 k-points, further k-points of its own for the field's response): 3.8 min on 16 vCPUs (Intel Xeon).", "r²SCAN single point with band energies, 2 runs (34 atoms, 25 k-points): 30 s (bands at 56 k-points) and 48 s (bands at 71 k-points) on 16 vCPUs (Intel Xeon).", "r²SCAN single point with band energies (34 atoms, 25 k-points, bands at 1 k-point): 24 s on 4 vCPUs (Intel Xeon).", "Together these used 83 vCPU-minutes."]}}